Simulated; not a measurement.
{"formula": "LaAu2Al3", "space_group": "C2/m", "property": "relaxed structure and formation energy", "method": {"name": "r²SCAN", "program": "our DFT code", "known_error": "On alloys and other crystals with few anions or none in our tests, it missed measured formation enthalpies by 0.05 eV per atom and volumes by 1.5% on average. Its competing phases and elements may have used any of our builds. Put on one zero, their energies agreed within 0.13 meV per atom in nine of ten, but about one magnetic run in fifty ended in another state."}, "notes": ["A learned potential took the relaxation's first steps, and DFT finished it. No distortion of lower symmetry was looked for, except any that an order of spins or orbitals brings, so the crystal may be unstable against one.", "The values with spin–orbit coupling rest on a further run, with no atom moved. All the others leave it out. In our tests on six compounds, our DFT code and VASP differed by 0.01 eV per atom on average in the coupling's effect on the formation energy.", "The hull is built from a list of measured and predicted phases of these elements, in the same method. Most of those were relaxed by a learned potential and then loosely by DFT, which in a few left the potential's cell as it was.", "In our tests the cohesive energies of 22 transition metals missed by 0.4 eV per atom on average, and a compound carries its elements' errors in proportion.", "The states at the Fermi level are averaged over about 0.1 eV.", "A label such as La1 counts that element's sites, in the structure's order.", "The formation energy is relative to double hcp La, fcc Au and fcc Al.", "Our list of phases has no other structure of this formula, so none was compared."], "values": {"formation_energy_eV_per_atom": -0.725, "energy_above_hull_meV_per_atom": 33, "cohesive_energy_eV_per_atom": 4.32, "band_gap_eV": 0.0, "states_at_fermi_level_per_eV_per_atom": 0.32, "unenhanced_sommerfeld_coefficient_mJ_per_K2_per_mol_of_atoms": 0.75, "density_g_per_cm3": 8.48, "volume_Å3_per_atom": 20.03, "magnetic_order": "none", "formation_energy_with_spin_orbit_eV_per_atom": -0.755, "band_gap_with_spin_orbit_eV": 0.0, "states_at_fermi_level_with_spin_orbit_per_eV_per_atom": 0.33, "dimensions_of_bonding": 3, "is_polar": false, "nearest_neighbours_Å": {"Au–Al": 2.53, "La–Au": 3.23, "La–Al": 3.3}, "neighbours": {"La1": "6 Au (4 at 3.23 and 2 at 3.28 Å) and 10 Al (4 at 3.37, 2 at 3.59 and 4 at 3.63 Å)", "La2": "10 Al at 3.30 to 3.74 Å and 6 Au (2 at 3.30, 2 at 3.35 and 2 at 3.40 Å)", "Au1": "6 Al at 2.62 to 2.69 Å and 3 La (1 at 3.28 and 2 at 3.40 Å)", "Au2": "7 Al at 2.53 to 2.78 Å, 1 Au at 3.23 Å and 2 La at 3.30 Å", "Au3": "5 Al (3 at 2.65, 1 at 2.66 and 1 at 2.77 Å), 1 Au at 3.23 Å and 4 La (2 at 3.23 and 2 at 3.35 Å)", "Al1": "4 Au (2 at 2.65 and 2 at 2.77 Å), 4 Al at 2.79 Å and 4 La at 3.63 Å", "Al2": "4 Au (2 at 2.65 and 2 at 2.78 Å), 6 Al (3 at 2.79 to 2.80 and 3 at 3.27 to 3.56 Å) and 3 La (1 at 3.30, 1 at 3.55 and 1 at 3.59 Å)", "Al3": "4 Au (1 at 2.53, 1 at 2.63 and 2 at 2.64 Å), 3 Al (1 at 2.80 and 2 at 2.91 Å) and 3 La (2 at 3.36 and 1 at 3.74 Å) [2 more Al at 3.31 Å]", "Al4": "4 Au (1 at 2.62, 2 at 2.65 and 1 at 2.66 Å), 1 Al at 2.68 Å and 4 La (2 at 3.36 and 2 at 3.63 Å) [2 more Al at 3.52 Å]", "Al5": "4 Au (1 at 2.59, 1 at 2.65 and 2 at 2.69 Å), 5 Al (1 at 2.68, 2 at 2.91 and 2 at 3.27 Å) and 3 La (2 at 3.37 and 1 at 3.49 Å) [distorted cuboctahedron]"}, "lowest_mixture_of_other_formulas": [{"formula": "La4Au9Al13", "space_group": "P-6m2", "share_of_atoms": 0.722, "formation_energy_eV_per_atom": -0.749, "structure_is_by_analogy": true}, {"formula": "La2Au3Al5", "space_group": "Ibam", "share_of_atoms": 0.278, "formation_energy_eV_per_atom": -0.779, "structure_is_from": "OQMD"}], "energy_above_that_mixture_meV_per_atom": 33}, "structure": {"cell": {"a": 16.951, "b": 4.287, "c": 10.279, "beta": 105.18}, "sites": [["La", "2a", 0, 0, 0], ["La", "4i", 0.1564, 0, 0.7055], ["Au", "4i", 0.1997, 0, 0.1167], ["Au", "4i", 0.3521, 0, 0.5423], ["Au", "4i", 0.4785, 0, 0.2237], ["Al", "2d", 0, 0.5, 0.5], ["Al", "4i", 0.0449, 0, 0.3615], ["Al", "4i", 0.212, 0, 0.3767], ["Al", "4i", 0.3354, 0, 0.0399], ["Al", "4i", 0.3694, 0, 0.7999]], "relaxed_in": "r²SCAN", "before_relaxation": {"source": "a calculated one from the Alexandria database", "space_group": "C2/m", "cell": {"a": 17.019, "b": 4.321, "c": 10.299, "beta": 104.79}, "sites": [["La", "2a", 0, 0, 0], ["La", "4i", 0.158, 0, 0.7056], ["Au", "4i", 0.199, 0, 0.115], ["Au", "4i", 0.3514, 0, 0.5415], ["Au", "4i", 0.4767, 0, 0.2231], ["Al", "2d", 0, 0.5, 0.5], ["Al", "4i", 0.0436, 0, 0.3621], ["Al", "4i", 0.2115, 0, 0.3757], ["Al", "4i", 0.3359, 0, 0.0412], ["Al", "4i", 0.3712, 0, 0.8017]]}}, "notes_on_the_results": {"notes": ["The relaxed crystal is itself among the listed phases, one from Alexandria.", "No lower state came from starting with parallel or opposed spins."]}, "run_times": {"relaxation_and_ground_state": ["The learned potential PET-MAD, first guess at the structure, which DFT may not use (18 atoms): 11 s on 4 vCPUs (AMD EPYC).", "Our DFT code, r²SCAN single point (18 atoms, 36 k-points, spin-polarised): 30 s on 4 vCPUs (AMD EPYC).", "Our DFT code, r²SCAN single point, 14 runs: from 8 s (18 atoms, 108 k-points, light settings) to 47 s (36 atoms, 60 k-points, spin-polarised, light settings) on 16 vCPUs (AMD EPYC), summing to 4.7 min.", "Our DFT code, r²SCAN relaxation, 2 runs (18 atoms): 18 s (120 k-points, 6 steps) and 31 s (288 k-points, 4 steps) on 16 vCPUs (AMD EPYC).", "Our DFT code, r²SCAN single point with band energies (18 atoms, 144 k-points, bands at 204 k-points): 24 s on 16 vCPUs (AMD EPYC).", "Our DFT code, r²SCAN single point with density of states (18 atoms, 60 k-points, 480-point k-mesh for the density of states): 18 s on 16 vCPUs (AMD EPYC).", "Our DFT code, r²SCAN+SOC single point with density of states (18 atoms, 60 k-points, 480-point k-mesh for the density of states): 73 s on 16 vCPUs (AMD EPYC).", "Together these used 2.0 vCPU-hours."]}}